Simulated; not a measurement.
{"formula": "MgB7", "space_group": "Imma", "property": "point defect", "of": {"defect": "B vacancy", "site": ["B", "8h", 0, 0.0825, 0.1761]}, "method": {"name": "HSE06 supercell at one k-point, with the atoms held where r²SCAN left them after a search in PBEsol, and corrected for its size", "program": "VASP 6.6.1, with our DFT code for the band gap and the permittivities, our DFT code for the search for higher spins, and pydefect 0.10.1 for the correction", "known_error": "This sort of defect wasn't checked systematically, but donors' levels deeper than 0.1 eV were 0.3 eV from measured ones on average, and anion vacancies' 0.5 eV."}, "notes": ["The remaining notes are on the crystal's structure and ground state.", "The gap in r²SCAN is typically 20 to 30% too narrow, by our tests."], "caution": "Some of these results are doubtful; see the notes after them.", "structure": {"cell": {"a": 5.957, "b": 10.437, "c": 8.1}, "sites": [["Mg", "4c", 0.25, 0.25, 0.25], ["Mg", "4e", 0, 0.25, 0.6347], ["B", "8h", 0, 0.0825, 0.1761], ["B", "8h", 0, 0.1411, 0.3843], ["B", "8h", 0, 0.1662, 0.9755], ["B", "16j", 0.1557, 0.0637, 0.8368], ["B", "16j", 0.2468, 0.078, 0.0447]], "relaxed_in": "r²SCAN", "starting_structure": "a measured one from the Crystallography Open Database"}, "values": {"host_band_gap_eV": 2.16, "stable_charges": null, "transition_levels": [{"charges": "+1/-1", "above_valence_band_eV": null, "below_conduction_band_eV": null}, {"charges": "-1/-2", "above_valence_band_eV": 1.31, "below_conduction_band_eV": 0.85}]}, "ground_state": {"method": "r²SCAN", "program": "our DFT code", "energy_above_hull_meV_per_atom": 0, "magnetic_order": "none"}, "notes_on_the_results": {"notes": ["Charges from +3 to −3 were calculated, in a supercell of 128 atoms whose images lie 10.1 Å apart. There, at one mean-value k-point, away from Γ, VASP relaxed 17 defect structures with PBEsol, and then, with r²SCAN, the best at each charge that the defect held. A relaxation stops, often at its first step in the second functional, once it is predicted to gain under 4 meV more in the first or 8 meV in the second, and that gain is counted. One that runs out of steps may have up to 50 meV left. The size correction (after Kumagai and Oba) uses a static permittivity of 12 to 63 by axis. Of three sites it is on the one that is lowest at a charge of +1, by 0.65 and 1.13 eV in PBEsol. Its other charges were started only there, and on another site its levels may differ. Of the five sites that B has, only three were calculated.", "VASP then ran HSE06 on five of the defect's structures and on the perfect cell, with the atoms held. Those are the states that were stable in r²SCAN or might become so, and the hybrid hasn't tested any other charge. The valence-band top is the perfect cell's highest level, moved by r²SCAN's step from its k-point to the true top, and the gap of 2.2 eV is HSE06's by our DFT code.", "A carrier is widely spread in the hybrid. In so small a cell its exchange with itself and the size correction then make its level too deep, so that isn't settled.", "A charge of +2 isn't counted, since its last carriers are probably the band's own, which only so small a cell holds near the defect.", "As the Fermi level rises through the gap, the defect's charge seems to go from +2 to +1, then −1, then −2. (+2/+1) isn't settled, and came out 0.01 eV above the valence-band top and 2.15 eV below the conduction-band bottom. (+1/−1) isn't settled: at a charge of 0, its hole might trap itself in so polar a crystal, and no distortion that would trap it was calculated. Whatever that state's energy, the charges +1 and −1 cross 0.95 eV above the valence-band top and 1.21 eV below the conduction-band bottom, so the acceptor level is at least that deep. The charge of +1 may not be stable at all, since the state at a charge of 0 may lie lower. (−1/−2) lies 1.31 eV above the valence-band top and 0.85 eV below the conduction-band bottom.", "At a charge of +1, its 6 nearest B (at first 1.79 to 1.84 Å away) move by up to 0.4 Å outwards. At a charge of +2, with one unpaired electron and 37% of the atoms' spin on three B, its 6 nearest B (at first 1.79 to 1.84 Å away) move by 0.1 to 0.4 Å outwards. At a charge of −1, its 6 nearest B (at first 1.79 to 1.84 Å away) move by up to 0.4 Å outwards. At a charge of −2, with one unpaired electron and 41% of the atoms' spin on one B, its 6 nearest B (at first 1.79 to 1.84 Å away) move by up to 0.4 Å outwards.", "Where a closed shell's last filled and first empty orbitals lay close in energy and were at least partly localised, our DFT code relaxed it in r²SCAN both without spin and as a triplet. For the charge of −1, where they lay 0.40 eV apart, the triplet was then relaxed in VASP too, and there it lies 0.02 eV lower than the closed shell, and so takes its place. So the spin at −1 is unsure in r²SCAN. Our DFT code then ran HSE06 on both spins, each held at its own structure in r²SCAN. In HSE06 the triplet at −1 is 0.01 eV higher than the closed shell. That is too near for HSE06 to settle the spin. No state with opposed spins and no net moment was sought.", "At a charge of +2 a carrier has a wide orbital, which in so small a cell gains up to 0.13 eV too much by exchange with itself, so it may be bound that much less.", "That near the valence-band top, and at so high a charge, (+2/+1) may not lie in the gap at all, given the error of the correction for the cell's size.", "The study in r²SCAN has these doubts, which the hybrid hasn't tested. A separate search, for the crystal's doping limits, found this defect lower, with a formation energy at the valence-band top of 1.24 eV at a charge of +3 and 1.87 eV at +2, though perhaps on another site. So a stable charge or a level may be missing or wrong here."]}, "run_times": {"this_property": ["Our DFT code, r²SCAN single point (32 atoms, 45 k-points): 5 s on 4 vCPUs (AMD EPYC).", "Our DFT code, HSE06 single point with band energies (32 atoms, 45 k-points, bands at 7 k-points): 78 s on 16 vCPUs (AMD EPYC).", "Our DFT code, r²SCAN single point with band energies (32 atoms, 75 k-points, bands at 4 k-points): 11 s on 4 vCPUs (Intel Xeon).", "Our DFT code, r²SCAN DFPT Γ-point phonons, permittivity and Born charges with their ground state (32 atoms, 72 k-points, further k-points of its own for the field's response): 1.8 min on 16 vCPUs (AMD EPYC).", "Our DFT code, r²SCAN DFPT Γ-point phonons with their ground state (32 atoms, 256 k-points): 62 s on 16 vCPUs (AMD EPYC).", "pydefect, finite-size charge corrections, 41 runs: 2 to 6 s each on 4 vCPUs (AMD EPYC), summing to 2.3 min.", "Our DFT code, r²SCAN relaxation of a supercell's atoms, to compare its spins, 2 runs (127 atoms, 1 k-point): 18 s (1 step) and 99 s (spin-polarised, 5 steps) on 4 vCPUs (Intel Xeon).", "Our DFT code, HSE06 single point of a supercell, to compare its spins, 2 runs (127 atoms, 1 k-point): 52 s and 92 s (spin-polarised) on 4 vCPUs (Intel Xeon).", "Its runs, timed or not, include those on the perfect crystal, and the semilocal search for the defect's structures."]}}